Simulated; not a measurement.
{"formula": "W7Mo", "space_group": "Im-3m", "property": "phonon-limited electrical resistivity", "method": {"name": "Harmonic phonons and their coupling to the electrons by linear response in r²SCAN, without spin–orbit coupling, and then the Boltzmann equation, whose result our own script scales to the converged plasma energy", "program": "dft", "known_error": "In our tests it gave 0.35 to 1.6 times the measured resistivities of 37 compounds, and typically 0.85 times."}, "notes": ["The resistivity is the ordered model's. Scattering by disorder is left out, and can far outweigh the phonons', so the disordered alloy's may be many times higher.", "The mesh of phonons stands for a supercell 16 Å wide. The electrons' smearing of 0.4 eV, with which the phonons were calculated, can hide a weak charge-density wave.", "The wire is a square one along an edge of the cubic cell, whose walls scatter every electron diffusely. Wires in other directions may differ: in our two tests on cubic metals, they gave up to 7% more in NiAl, and about twice as much in ReO₃.", "Spin–orbit coupling is left out, which may matter with W.", "In our tests on 20 superconductors, λ in r²SCAN was typically 1.5 times the value inferred from experiment."], "structure": {"cell": {"a": 6.336}, "sites": [["W", "6b", 0, 0.5, 0.5], ["W", "8c", 0.25, 0.25, 0.25], ["Mo", "2a", 0, 0, 0]], "relaxed_in": "r²SCAN", "starting_structure": "an ordered model of a disordered alloy, made by putting other elements into a structure from the Materials Project or the Crystallography Open Database and relaxing it with the learned potential PET-OMat"}, "values": {"resistivity_300K_microohm_cm": 5.3, "resistivity_rise_300K_percent_per_K": 0.37, "resistivity_77K_microohm_cm": 0.67, "resistivity_of_8nm_wire_along_best_of_three_axes_300K_microohm_cm": 17, "current_weighted_mean_free_path_300K_nm": 17, "drude_lifetime_300K_fs": 17, "electronic_thermal_conductivity_by_wiedemann_franz_300K_W_per_m_K": 140, "plasma_energy_eV": 7.4, "root_mean_square_fermi_speed_1e6_m_per_s": 0.93, "states_of_both_spins_at_fermi_level_per_eV_per_atom": 0.39, "electron_phonon_coupling_lambda": 0.28, "transport_electron_phonon_coupling": 0.27, "phonon_energy_below_which_half_of_the_transport_coupling_lies_meV": 20, "phonon_energy_below_which_half_of_the_resistivity_at_77K_lies_meV": 20}, "ground_state": {"method": "r²SCAN", "program": "dft", "energy_above_hull_meV_per_atom": 8, "magnetic_order": "none"}, "notes_on_the_results": {"notes": ["In μΩ cm, the resistivity is 1207 times the transport coupling, λ_tr, over the square of the plasma energy in eV, times 0.94 for how fully 300 K excites the phonons, and times 0.95 for the rest: the current favours the states that scatter least, and the bands change within kT of the Fermi level. The rise with temperature and the value at 77 K are by Ziman's formula, which at 77 K lay 10 to 80% above the full Boltzmann equation in our tests.", "The mean free path isn't scaled to the converged plasma energy, and its convergence with the mesh for the Fermi surface wasn't checked. With an eighth of the points on the mesh for the Fermi surface, the resistivity comes out within 1%, and the wire's differs by 1%. The full mesh's density of states is within 3% of the converged one. There were 2 runs, in which the phonons' mesh, the k-points and the Fermi surface's mesh stood for supercells of the following widths. At 16, 33 and 88 Å, the Fermi surface wasn't well resolved, and λ was 0.31. The run at 16, 33 and 121 Å gave this result. The phonons' own mesh wasn't refined. The phonons were calculated directly at none of the wavevectors that would double the primitive cell, so an instability there could be missed.", "The remaining notes are on the crystal's structure and ground state.", "The crystal lies 8 meV per atom above another structure of this formula, one from Alexandria in space group R-3m."]}, "run_times": {"this_property": ["r²SCAN single point, 2 runs (8 atoms): 6 s (5×5×5 k-mesh) and 6 s (9×9×9 k-mesh) on 4 vCPUs.", "r²SCAN relaxation (8 atoms, 7×7×7 k-mesh, 4 steps): 7 s on 4 vCPUs (AMD EPYC).", "r²SCAN DFPT electron–phonon coupling with its ground state, Boltzmann resistivity and Eliashberg equations, 2 runs (8 atoms, 6×6×6 k-mesh, 3×3×3 q-mesh): 36 min (22×22×22 fine k- and q-mesh) and 37 min (16×16×16 fine k- and q-mesh) on 60 vCPUs (Intel Xeon).", "Together these used 73 vCPU-hours."]}}